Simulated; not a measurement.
{"formula": "CrSbO2F6", "space_group": "P-1", "property": "Bader charges", "method": {"name": "r²SCAN+U+rVV10 (U = 1 eV on Cr), with Bader's analysis of the density", "program": "our DFT code", "known_error": "In our tests on over 100 crystals, our DFT code's and VASP's mean charges of an element differed by 0.01 e in the median, and by about 0.3 e at most, in perchlorates, where our DFT code's match a calculation with all the electrons."}, "notes": ["Sites are numbered by element in the order of the structure's list, and are given only where an element's atoms differ by 0.05 e or more.", "A Bader charge is not an oxidation state: in a salt it's usually smaller, and in an alloy it also counts how the atoms share the space.", "Our own script averages the atoms' charges, and gives any maximum of the density on a bond between two like atoms of a non-metal or metalloid to those atoms.", "The values leave out spin–orbit coupling.", "The remaining notes are on the crystal's structure and ground state.", "In our tests on five chlorides and bromides, the gap in r²SCAN with a U was up to 1.5 eV too narrow. We have tested no fluoride, whose gap may be several eV too narrow.", "r²SCAN+U+rVV10 can choose the wrong magnetic order, or give one to a crystal that really has none."], "values": {"mean_charges_e": {"Cr": 2.31, "Sb": 3.31, "O": -0.93, "F": -0.63}, "charges_of_unlike_sites_e": {"F1": -0.48, "F2": -0.7, "F3": -0.71, "F4": -0.51, "F5": -0.69, "F6": -0.67}, "mean_basin_volumes_Å3": {"Cr": 6.5, "Sb": 8.4, "O": 13.7, "F": 13.9}}, "structure": {"cell": {"a": 5.655, "b": 6.655, "c": 7.168, "alpha": 87.35, "beta": 68.89, "gamma": 89.78}, "sites": [["Cr", "2i", 0.1749, 0.2182, 0.2169], ["Sb", "2i", 0.3908, 0.7561, 0.2576], ["O", "2i", 0.1538, 0.9646, 0.2217], ["O", "2i", 0.4576, 0.2745, 0.0381], ["F", "2i", 0.0178, 0.7084, 0.908], ["F", "2i", 0.1441, 0.559, 0.2579], ["F", "2i", 0.2218, 0.7774, 0.5394], ["F", "2i", 0.231, 0.2424, 0.4334], ["F", "2i", 0.3716, 0.0434, 0.755], ["F", "2i", 0.3998, 0.4466, 0.7076]], "relaxed_in": "r²SCAN+U+rVV10 (U = 1 eV on Cr)", "starting_structure": "a calculated one from the Open Quantum Materials Database"}, "ground_state": {"method": "r²SCAN+U+rVV10", "program": "our DFT code", "energy_above_hull_meV_per_atom": 134, "magnetic_order": "antiferromagnetic"}, "run_times": {"this_property": ["Our DFT code, r²SCAN+U+rVV10 single point with Bader charges (40 atoms, 80 k-points, spin-polarised): 96 s on 16 vCPUs (AMD EPYC)."]}}